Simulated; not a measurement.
{"formula": "Ba8Bi6O21", "space_group": "P-1", "property": "band gap", "method": {"name": "HSE06, without phonons or spin–orbit coupling", "program": "dft", "known_error": "In our tests HSE06 closed several narrow gaps, of up to 0.3 eV, and an optical one of 0.75 eV. A zero can also be false where the real crystal has a lower symmetry."}, "notes": ["The calculation keeps the crystal's symmetry, so it could miss a gap that needs orbitals or charges to order, or atoms to pair."], "caution": "The crystal's structure or ground state is in some doubt; see the notes after the results.", "values": {"band_gap_eV": 0.0, "band_gap_with_spin_orbit_eV": null}, "structure": {"cell": {"a": 8.786, "b": 10.733, "c": 13.78, "alpha": 97.61, "beta": 90.23, "gamma": 113.46}, "sites": [["Ba", "2i", 0.0429, 0.5684, 0.3618], ["Ba", "2i", 0.1, 0.71, 0.0708], ["Ba", "2i", 0.1748, 0.8571, 0.7904], ["Ba", "2i", 0.2314, -0.011, 0.5026], ["Ba", "2i", 0.329, 0.1493, 0.2082], ["Ba", "2i", 0.394, 0.2855, 0.9303], ["Ba", "2i", 0.4315, 0.8635, 0.2924], ["Ba", "2i", 0.4675, 0.4312, 0.6433], ["Bi", "1a", 0, 0, 0], ["Bi", "1d", 0.5, 0, 0], ["Bi", "2i", 0.0723, 0.1443, 0.7159], ["Bi", "2i", 0.151, 0.2846, 0.4275], ["Bi", "2i", 0.212, 0.4247, 0.1427], ["Bi", "2i", 0.2835, 0.5693, 0.8565], ["Bi", "2i", 0.3562, 0.7088, 0.5786], ["O", "2i", -0.0337, 0.945, 0.6268], ["O", "2i", 0.0269, 0.9451, 0.1532], ["O", "2i", 0.0295, 0.5676, 0.8737], ["O", "2i", 0.114, 0.7108, 0.5579], ["O", "2i", 0.1788, 0.3426, 0.8089], ["O", "2i", 0.1094, 0.2252, 0.0547], ["O", "2i", 0.1403, 0.3249, 0.2689], ["O", "2i", 0.169, 0.2274, 0.5824], ["O", "2i", 0.1371, 0.8275, 0.3156], ["O", "2i", 0.265, 1.0199, 0.9765], ["O", "2i", 0.3069, 0.6106, 0.2312], ["O", "2i", 0.2722, 0.587, 0.6988], ["O", "2i", 0.2784, 0.5189, 0.0115], ["O", "2i", 0.2674, 0.5171, 0.4831], ["O", "2i", 0.285, 0.1199, 0.7449], ["O", "2i", 0.4104, 0.3071, 0.3988], ["O", "2i", 0.4313, 0.8791, 0.683], ["O", "2i", 0.4085, 0.9028, 0.1176], ["O", "2i", 0.3976, 0.7997, 0.9089], ["O", "2i", 0.4473, 0.822, 0.4666], ["O", "2i", 0.4521, 0.4125, 0.1485]], "relaxed_in": "r²SCAN", "starting_structure": "a calculated one from the Materials Project"}, "ground_state": {"method": "r²SCAN", "program": "dft", "energy_above_hull_meV_per_atom": 4, "band_gap_eV": 0.0, "band_gap_with_spin_orbit_eV": 0.0, "magnetic_order": "none"}, "notes_on_the_results": {"notes": ["HSE06 with spin–orbit coupling wasn't run, since it would probably need more memory than a run is given here.", "The remaining notes are on the crystal's structure and ground state.", "The crystal's relaxation moved far from the starting structure.", "The ground state's Fermi level lies about 0.3 eV below a gap of about 0.6 eV, with 2 holes between them for every 70 atoms.", "By the formula's charges, its Bi has a partly filled s shell, so in the real crystal those ions may split into two valences and open a gap. In our tests BaBiO₃, SrBiO₃ and BiO₂ were metals with one Bi site, but had gaps in lower forms with two."]}, "run_times": {"this_property": ["HSE06 single point with band energies (70 atoms, 4 k-points, bands at 6 k-points): 79 s on 32 vCPUs (AMD EPYC)."]}}